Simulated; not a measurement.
{"formula": "BiInO3", "space_group": "Pnma", "property": "electric field gradients and quadrupole couplings", "method": {"name": "r²SCAN", "program": "dft", "known_error": "In our tests on 74 crystals, 83 quadrupole couplings of various elements lay typically 10% from the measured ones, and within 25% four times in five, though small ones can be far off."}, "notes": ["The gradients are for atoms at rest. Vzz is the tensor's principal value of largest size. A coupling is the size of eQVzz/h, for the isotope's tabulated quadrupole moment Q (Stone, IAEA, INDC(NDS)-0833, 2021, and for Bi arXiv:2503.19488). A site's number counts its element's sites in the structure's order. The gradients are calculated with harder PAW data than usual, which can change the gradients at elements other than Bi by about a tenth.", "Spin–orbit coupling is left out, which can move the gradients at and beside Bi and In. In our tests it moved some heavy elements' by next to nothing, and Bi's in Bi₂Se₃ by over half.", "The remaining notes are on the crystal's structure and ground state.", "A real form can lie above another if it is made at high pressure or temperature. DFT can also misrank two forms, as r²SCAN puts rutile above anatase, and hcp Co above bcc.", "With spin–orbit coupling a gap in r²SCAN is usually too narrow, so it needn't be nearer the real one than the gap without."], "caution": "Some of these results are doubtful; see the notes after them.", "values": {"sites": {"Bi": {"Vzz_1e21_V_per_m2": 15.5, "asymmetry": 0.21, "Vzz_axis": "along b", "isotope": "209Bi", "quadrupole_coupling_size_MHz": 158, "highest_NQR_line_MHz": 26.3}, "In": {"Vzz_1e21_V_per_m2": 2.74, "asymmetry": 0.8, "isotope": "115In", "quadrupole_coupling_size_MHz": 51.2, "highest_NQR_line_MHz": 8.08}, "O1": {"Vzz_1e21_V_per_m2": -5.88, "asymmetry": 0.2, "isotope": "17O", "quadrupole_coupling_size_MHz": 3.64, "highest_NQR_line_MHz": 1.08}, "O2": {"Vzz_1e21_V_per_m2": -4.87, "asymmetry": 0.6, "isotope": "17O", "quadrupole_coupling_size_MHz": 3.02, "highest_NQR_line_MHz": 0.853}}}, "structure": {"cell": {"a": 6.039, "b": 8.125, "c": 5.6}, "sites": [["Bi", "4c", 0.0409, 0.25, 0.4882], ["In", "4a", 0, 0, 0], ["O", "4c", 0.4548, 0.25, 0.6327], ["O", "8d", 0.1841, 0.5575, 0.67]], "relaxed_in": "r²SCAN", "starting_structure": "a calculated one from the Materials Project"}, "ground_state": {"method": "r²SCAN", "program": "dft", "energy_above_hull_meV_per_atom": 36, "magnetic_order": "none"}, "notes_on_the_results": {"notes": ["By Löwdin's projections, Bi's p orbital along the axis of Vzz holds 0.51 electrons, and the two across it 0.54 each on average. These counts move charge from anions to cations, so they compare only between sites with like neighbours, and to about 0.03 electron. So small an imbalance says little about the gradient.", "Where the asymmetry is near 1, Vzz's sign and axis say little.", "The remaining notes are on the crystal's structure and ground state.", "Another structure of this formula, one from the Materials Project in space group Pna2_1, lies 8 meV per atom below the crystal.", "Without spin–orbit coupling, a wide gap in r²SCAN of an oxide of Bi is typically within about 10% of the measured edge of absorption."]}, "run_times": {"this_property": ["r²SCAN single point with electric field gradients (20 atoms, 144 k-points, 800 eV cutoff): 39 s on 4 vCPUs (AMD EPYC).", "r²SCAN single point (20 atoms, 144 k-points): 18 s on 4 vCPUs (AMD EPYC).", "Together these used 3.8 vCPU-minutes."]}}